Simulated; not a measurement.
{"formula": "Pu(BF4)3", "space_group": "P6_3/m", "property": "relaxed structure and formation energy", "method": {"name": "r²SCAN", "program": "dft", "known_error": "On compounds of Pa to Cm in our tests, with or without rVV10, it missed over 50 measured formation enthalpies by 0.07 to 0.08 eV per atom and 147 volumes by 2.2% on average."}, "notes": ["A learned potential took the relaxation's first steps, and DFT finished it. No distortion of lower symmetry was looked for, except any that an order of spins or orbitals brings, so the crystal may be unstable against one.", "The values with spin–orbit coupling rest on a further run, with no atom moved and the spins started along c. All the others leave it out. With Pa to Cm we haven't tested the coupling's effect on the formation energy against measurement, and it can differ much between functionals and between programs.", "The hull is built from a list of measured and predicted phases of these elements, in the same method. Most of those were relaxed by a learned potential and then loosely by DFT, which in a few left the potential's cell as it was.", "In our tests the cohesive energies of Th to Cm missed by up to 1 eV per atom.", "The density takes Pu's mass number as 244.", "A label such as F1 counts that element's sites, in the structure's order.", "Our list of phases has no other structure of this formula, so none was compared.", "A partly filled 5f shell has several states in r²SCAN, and a calculation can end in one that is up to 0.1 eV per atom above the lowest, with another gap and another ranking of the magnetic orders.", "The moments on plutonium are the spins alone, without the orbital moment, which opposes the spin and is usually as large or larger. The real moments on plutonium, and their order, may be quite different, or they may vanish. With five 5f electrons plutonium's real moment is about 1 μB at most, and with six it is zero, so a larger spin here doesn't mean a larger real moment.", "Plutonium has no stable isotope, so this crystal is radioactive.", "With spin–orbit coupling a gap in r²SCAN is usually too narrow, so it needn't be nearer the real one than the gap without.", "r²SCAN can choose the wrong magnetic order, or give one to a crystal that really has none."], "caution": "Some of these results are doubtful; see the notes after them.", "values": {"formation_energy_eV_per_atom": -3.339, "energy_above_hull_meV_per_atom": 0, "cohesive_energy_eV_per_atom": 5.36, "band_gap_eV": 1.01, "gap_is_direct": false, "least_direct_gap_eV": 1.02, "density_g_per_cm3": 4.08, "volume_Å3_per_atom": 12.83, "magnetic_order": "ferromagnetic", "kind_of_order_is_decided_in_this_method": false, "net_moment_μB_per_formula_unit": 5.0, "formation_energy_with_spin_orbit_eV_per_atom": -3.33, "band_gap_with_spin_orbit_eV": 0.9, "dimensions_of_bonding": 3, "is_polar": false, "nearest_neighbours_Å": {"B–F": 1.33, "Pu–F": 2.43}, "neighbours": {"Pu": "9 F at 2.43 Å [PuF₉ tricapped trigonal prism]", "B": "4 F (1 at 1.33, 2 at 1.43 and 1 at 1.44 Å)", "F1": "1 B at 1.44 Å and 1 Pu at 2.43 Å", "F2": "1 B at 1.33 Å", "F3": "1 B at 1.43 Å and 1 Pu at 2.43 Å"}, "lowest_mixture_of_other_formulas": [{"formula": "BF3", "space_group": "P2_1/c", "share_of_atoms": 0.75, "formation_energy_eV_per_atom": -2.998, "structure_is_from": "the Materials Project"}, {"formula": "PuF3", "space_group": "P6_3cm", "share_of_atoms": 0.25, "formation_energy_eV_per_atom": -4.194, "structure_is_by_analogy": true}], "energy_above_that_mixture_meV_per_atom": -42}, "structure": {"cell": {"a": 9.002, "c": 5.85}, "sites": [["Pu", "2c", "1/3", "2/3", 0.25], ["B", "6h", 0.3843, 0.0932, 0.25], ["F", "6h", 0.0255, 0.4724, 0.25], ["F", "6h", 0.2138, 0.0135, 0.25], ["F", "12i", 0.2008, 0.7431, 0.5548]], "relaxed_in": "r²SCAN", "before_relaxation": {"source": "a calculated one from the Alexandria database", "space_group": "P6_3/m", "cell": {"a": 9.236, "c": 5.86}, "sites": [["Pu", "2c", "1/3", "2/3", 0.25], ["B", "6h", 0.383, 0.0917, 0.25], ["F", "6h", 0.0331, 0.4676, 0.25], ["F", "6h", 0.216, 0.0235, 0.25], ["F", "12i", 0.1965, 0.736, 0.5528]]}}, "notes_on_the_results": {"notes": ["The lowest orders that were compared lie within 1 meV per magnetic atom of each other, so in this method the crystal would order only below about 10 K, if at all, unless other pairs of spins couple more strongly.", "Through its 9 F, Pu shares corners with 9 B. Through its 4 F, B shares corners with 3 Pu.", "The formation energy is relative to distorted δ-Pu (not its usual form, antiferromagnetic in r²SCAN, unlike the real metal), α-rhombohedral B and F₂ molecules.", "The relaxed crystal is itself among the listed phases, one from Alexandria.", "The magnetic order is undecided, since the lowest states are too close to rank with confidence.", "A distortion to a lower symmetry strains the crystal by up to 0.8% and shifts atoms by up to 0.06 Å, which is averaged out in the structure that is given. Before that averaging, Pu has 9 F at 2.41 to 2.44 Å.", "The band gap is indirect, from L to M. Both edges of the gap belong to the majority spin. The least direct gap within one spin lies at L. r²SCAN puts the filled 5f levels of plutonium too high and the empty ones too low, so the real gap may be much wider than r²SCAN's, as it was by 1.5 to 2 eV in our tests of three dioxides."]}, "run_times": {"relaxation_and_ground_state": ["The learned potential PET-OMat, first guess at the structure, which DFT may not use (32 atoms): 12 s on 4 vCPUs (Intel Xeon).", "r²SCAN single point (32 atoms, 36 k-points, spin-polarised): 1.8 min on 4 vCPUs (Intel Xeon).", "r²SCAN single point, 20 runs (spin-polarised): from 29 s (32 atoms, 96 k-points, light settings) to 7.7 min (32 atoms, 120 k-points) on 16 vCPUs, summing to 30 min.", "r²SCAN relaxation, 3 runs (spin-polarised): from 2.7 min (32 atoms, 112 k-points, 11 steps) to 13 min (32 atoms, 48 k-points, 13 steps) on 16 vCPUs, summing to 23 min.", "r²SCAN single point with band energies, 3 runs (32 atoms, spin-polarised): from 26 s (16 k-points, bands at 17 k-points) to 2.0 min (120 k-points, bands at 71 k-points) on 16 vCPUs (Intel Xeon), summing to 3.7 min.", "r²SCAN+SOC single point with band energies, 2 runs (32 atoms, 16 k-points): 5.1 min (bands at 17 k-points) and 42 min (with a search for the band edges over many further k-points) on 16 vCPUs (Intel Xeon).", "Together these used 28 vCPU-hours."]}}